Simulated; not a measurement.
{"material": "Al0.75Sc0.25N with La on 8.33% of the cation sites, as a (0001) film at -3% biaxial strain", "wanted": "its permittivity, stiffness and piezoelectric constants", "series": ["Wurtzites with 4 La on cation sites, in a cell of 48 formula units, as a film at -3% strain: the host changes", "Al0.75Sc0.25N with 4 X on cation sites, in a cell of 48 formula units, as a film at -3% strain: the element X changes", "Al0.75Sc0.25N with 4 La on cation sites, in a cell of 48 formula units, as a film: the strain changes", "Al0.75Sc0.25N with n La on cation sites, in a cell of 48 formula units, as a film at -3% strain: the number n changes"], "method": "Plane-wave PAW DFT in our DFT code, at 0 K, in a neutral periodic cell of 48 formula units, Al32Sc12La4N48, with a smooth cutoff centred at 570 eV (510 in HSE06). Structures were searched with the learned potential PET-MAD, and relaxed on the forces of r²SCAN+rVV10. The cations are in one fixed quasi-random arrangement. The film is a bulk cell with no surfaces, whose plane is held at this strain from the same composition's stress-free wurtzite phase (positive is tensile). Its height is free. Values in r²SCAN, PBEsol and LDA are each relaxed again in that functional, on its own lattice. Gaps are between the last filled and the first empty level on four k-points that include Γ, after a search for lower electronic states, and HSE06's are on the r²SCAN+rVV10 structures. Optical permittivities and Born charges are by perturbation theory, on k-points that our DFT code refines. The ions' harmonic response, the stiffness and the Berry phases are by finite differences on the k-point (¼, ¼, ¼).", "definitions": "Permittivities are relative and at fixed strain, stiffnesses are at fixed field, and piezoelectric constants are the proper ones. All are those of one domain, with no part from moving walls, hopping defects or a change of phase. Axis 3 is c, from a cation to the anion that it bonds along c, and the tensors are averaged about it. d33f = e33/C33 and e31f = e31 − e33·C13/C33 are a clamped film's, kt² = e33²/(e33² + ε₀·ε33·C33), and the sound speed is the longitudinal one at open circuit. Stiffnesses are the slopes of the stress in the strained state, and C13 is that of σ3. The effective polar frequency is that at which one vibration with all the Born charges' strength would give the ions' part of the permittivity. The shifts are means along axis 3, for a field or a strain along it, and linearity is tested only there. Coordinations are Hoppe's effective ones.", "known_errors": ["Mean errors of r²SCAN+rVV10 against measurements at room temperature, with marks that were set beforehand: undoped wurtzites' stiffness, 5% on 15 values (mark 10%); undoped wurtzites' piezoelectric constants, 17% on 6 values (mark 20%); undoped wurtzites' static permittivity, 8% on 5 values (mark 15%); AlScN's stiffness, 5% on 14 values (mark 10%) and 8% on 6 changes with doping (mark 50%); AlScN's piezoelectric constants e, 10% on 11 values (mark 20%) and 22% on 2 changes with doping (mark 50%); AlScN's piezoelectric constants d, 13% on 7 values (mark 30%); d33 in wurtzite alloys other than AlScN, 57% on 4 values (mark 30%), which misses; their gain in d33, 37% on 6 changes with doping (mark 50%); AlN alloys' coupling, 36% on 7 values (mark 30%) and 65% on 2 changes with doping (mark 50%), which misses; AlN alloys' sound speed, 6% on 5 values (mark 7%) and 20% on 3 changes with doping (mark 50%); AlN alloys' static permittivity, 19% on 8 values (mark 20%); wurtzites' optical permittivity, 12% on 11 values (mark 10%) and 37% on 5 changes with doping (mark 50%), which misses.", "For AlN and its alloys alone, the sizes were off by these amounts: static permittivity −35 to +15% (9 values); constants e −13 to +24% (14 values); constants d −22 to +28% (9 values); coupling −4 to +94% (7 values); stiffness −16 to +14% (19 values); optical permittivity −6 to −3% (3 values).", "Most alloys' measured values are films' or resonators', and laboratories differ by up to about half, so that error may not all be the method's. Strained films, GaN's piezoelectric constants and hosts other than AlN, GaN and ZnO weren't checked against measurements.", "Against denser k-meshes, in three alloys, the semilocal permittivities, stiffnesses and e33 moved by 0.2% at most, and the shears' e by under 2%.", "In 8 polar cells VASP, along our DFT code's patterns of shifts, differed on average by 12.6% in the ions' part of ε33, 1.2% in e33 and 0.3% in C33.", "In 12 nitride alloys, the standard deviation between two or three quasi-random arrangements was 0 to 8% in e33, 1 to 12% in d33f and 0 to 5% in ε33."], "phases": {"wurtzite": {"static_permittivity_33": {"r²SCAN+rVV10": 13.52, "r²SCAN": 13.48, "PBEsol": 14.33, "LDA": 14.28}, "static_permittivity_11": {"r²SCAN+rVV10": 10.7, "r²SCAN": 10.68, "PBEsol": 11.37, "LDA": 11.28}, "optical_permittivity_33": {"r²SCAN+rVV10": 5.43, "r²SCAN": 5.4, "PBEsol": 5.96, "LDA": 5.92}, "optical_permittivity_11": {"r²SCAN+rVV10": 5.29, "r²SCAN": 5.26, "PBEsol": 5.8, "LDA": 5.77}, "e33_C_per_m2": {"r²SCAN+rVV10": 1.71, "r²SCAN": 1.62, "PBEsol": 1.81, "LDA": 1.96}, "e31_C_per_m2": {"r²SCAN+rVV10": -0.75, "r²SCAN": -0.74, "PBEsol": -0.75, "LDA": -0.77}, "e15_C_per_m2": {"r²SCAN+rVV10": -0.68, "r²SCAN": -0.65, "PBEsol": -0.69, "LDA": -0.73}, "d33f_pm_per_V": {"r²SCAN+rVV10": 6.23, "r²SCAN": 5.93, "PBEsol": 7.18, "LDA": 7.45}, "e31f_C_per_m2": {"r²SCAN+rVV10": -1.51, "r²SCAN": -1.45, "PBEsol": -1.61, "LDA": -1.7}, "thickness_coupling_kt2_percent": {"r²SCAN+rVV10": 8.2, "r²SCAN": 7.4, "PBEsol": 9.3, "LDA": 10.3}, "C33_GPa": {"r²SCAN+rVV10": 274, "r²SCAN": 273, "PBEsol": 252, "LDA": 263}, "C11_GPa": {"r²SCAN+rVV10": 292, "r²SCAN": 294, "PBEsol": 273, "LDA": 283}, "C12_GPa": {"r²SCAN+rVV10": 167, "r²SCAN": 165, "PBEsol": 160, "LDA": 168}, "C13_GPa": {"r²SCAN+rVV10": 122, "r²SCAN": 120, "PBEsol": 119, "LDA": 126}, "C44_GPa": {"r²SCAN+rVV10": 65, "r²SCAN": 66, "PBEsol": 59, "LDA": 61}, "sound_speed_along_c_km_per_s": {"r²SCAN+rVV10": 8.72, "r²SCAN": 8.69, "PBEsol": 8.42, "LDA": 8.53}, "gap_eV": {"r²SCAN+rVV10": 2.98, "r²SCAN": 3.02, "PBEsol": 2.6, "LDA": 2.54, "HSE06": 3.84}, "lattice_constants_A": {"r²SCAN+rVV10": [3.193, 5.241], "r²SCAN": [3.197, 5.253], "PBEsol": [3.198, 5.235], "LDA": [3.173, 5.187]}, "what_explains_them_in_r²SCAN+rVV10": {"c_over_a": 1.641, "mean_u": 0.3801, "least_and_most_buckling_of_a_column_A": [0.3, 0.77], "volume_per_cation_site_A3": 23.14, "density_g_per_cm3": 3.934, "by_element": {"Al": {"coordination": 4.0, "bond_A": 1.89, "bader_charge_e": 2.49, "born_charge_11_33_e": [2.62, 2.74], "shift_against_N_pm_per_MV_per_cm": 0.27, "shift_against_N_pm_per_percent_of_strain": 0.57}, "La": {"coordination": 4.0, "bond_A": 2.297, "bader_charge_e": 1.77, "born_charge_11_33_e": [3.82, 3.92], "shift_against_N_pm_per_MV_per_cm": 0.35, "shift_against_N_pm_per_percent_of_strain": 1.76}, "Sc": {"coordination": 3.9, "bond_A": 2.067, "bader_charge_e": 1.86, "born_charge_11_33_e": [3.13, 3.24], "shift_against_N_pm_per_MV_per_cm": 0.51, "shift_against_N_pm_per_percent_of_strain": 2.42}, "N": {"coordination": 3.6, "bond_A": 1.928, "bader_charge_e": -2.27, "born_charge_11_33_e": [-2.85, -2.96]}}, "mean_stress_in_the_plane_GPa": -9.8, "effective_polar_frequency_11_33_per_cm": [568, 484], "ions'_part_of_the_permittivity_33": {"linear": 8.09, "between fields of ±1 MV/cm": 8.08}, "with_the_ions_clamped": {"e33_C_per_m2": -0.73, "C33_GPa": 401}, "ions'_part_of_e33_C_per_m2": {"linear": 2.44, "between strains of ±0.5%": 2.44}}}}, "changes": {"from": "Al0.75Sc0.25N with La on 8.33% of the cation sites, as a (0001) film at 0% biaxial strain", "the wurtzite phase's static permittivity along c": {"r²SCAN+rVV10": -1.2, "r²SCAN": -1.3, "PBEsol": -1.45, "LDA": -1.28, "methods_agree_on_the_sign": "yes"}, "the wurtzite phase's e33, in C/m²": {"r²SCAN+rVV10": -0.55, "r²SCAN": -0.58, "PBEsol": -0.63, "LDA": -0.58, "methods_agree_on_the_sign": "yes"}, "the wurtzite phase's d33 with its plane clamped, in pm/V": {"r²SCAN+rVV10": -3.43, "r²SCAN": -3.52, "PBEsol": -4.4, "LDA": -4.05, "methods_agree_on_the_sign": "yes"}, "the wurtzite phase's thickness coupling kt², in %": {"r²SCAN+rVV10": -6.2, "r²SCAN": -6.3, "PBEsol": -7.5, "LDA": -7.2, "methods_agree_on_the_sign": "yes"}, "the wurtzite phase's C33, in GPa": {"r²SCAN+rVV10": 40, "r²SCAN": 40, "PBEsol": 41, "LDA": 42, "methods_agree_on_the_sign": "yes"}}, "r²SCAN+rVV10_structure_of_the_wurtzite_phase": {"cell_A": [[9.579, 0.0, 0.0], [0.0, 11.061, 0.0], [0.0, 0.0, 10.482]], "fractional_positions": {"Al": "0.0013 0.0050 0.9938; 0.1579 0.2468 0.0187; 0.0001 0.1583 0.2532; 0.1639 0.4059 0.2527; 0.9944 0.9944 0.4952; 0.1586 0.2430 0.4934; 0.9990 0.1454 0.7428; 0.9986 0.4971 0.0257; 0.1661 0.9296 0.2523; 0.9980 0.4968 0.5075; 0.1645 0.7523 0.5172; 0.9921 0.6688 0.7446; 0.1622 0.9166 0.7417; 0.3360 0.1758 0.2613; 0.5049 0.4107 0.2699; 0.5089 0.2437 0.4982; 0.3266 0.4937 0.0248; 0.4984 0.7659 0.9924; 0.5065 0.9267 0.2530; 0.5056 0.7552 0.5010; 0.5005 0.9158 0.7397; 0.8389 0.2380 0.0127; 0.6655 0.1638 0.2568; 0.6738 0.9952 0.4974; 0.8356 0.2364 0.4978; 0.6730 0.1508 0.7406; 0.8322 0.7637 0.9843; 0.8285 0.9299 0.2431; 0.6725 0.5041 0.5042; 0.8352 0.7525 0.5139; 0.6692 0.6865 0.7395; 0.8378 0.9172 0.7444", "La": "0.1783 0.4052 0.7702; 0.0047 0.6934 0.2604; 0.8320 0.3993 0.7603; 0.6512 0.5193 0.0006", "Sc": "0.1617 0.7514 0.9734; 0.3199 0.9965 0.0147; 0.4958 0.2487 0.9993; 0.3328 0.9948 0.4775; 0.3328 0.1494 0.7432; 0.4995 0.4138 0.7252; 0.3395 0.6811 0.2336; 0.3297 0.5033 0.4733; 0.3480 0.6693 0.7490; 0.6690 0.9966 0.9905; 0.8340 0.4063 0.2546; 0.6649 0.6859 0.2602", "N": "0.0016 0.0008 0.1825; 0.1642 0.2406 0.2000; 0.9984 0.1561 0.4326; 0.1474 0.4056 0.4371; 0.9995 0.9883 0.6773; 0.1532 0.2197 0.6703; 0.0009 0.1690 0.9355; 0.1619 0.4151 0.9928; 0.0100 0.4956 0.2032; 0.1893 0.7882 0.1604; 0.0006 0.6658 0.4780; 0.1452 0.9045 0.4308; 0.0040 0.5142 0.6840; 0.1592 0.7523 0.7042; 0.9767 0.6513 0.9377; 0.1540 0.9293 0.9192; 0.3365 0.0102 0.2247; 0.5041 0.2521 0.2042; 0.3351 0.1817 0.4413; 0.5175 0.4087 0.4513; 0.3316 0.9778 0.6767; 0.5157 0.2319 0.6784; 0.3134 0.1692 0.9461; 0.4576 0.4122 0.9221; 0.3374 0.4871 0.2125; 0.5052 0.7758 0.1717; 0.3319 0.6916 0.4393; 0.5212 0.9107 0.4312; 0.3404 0.5111 0.6622; 0.5117 0.7618 0.6773; 0.3503 0.6541 0.9590; 0.4848 0.9203 0.9213; 0.6633 0.0083 0.1923; 0.8336 0.2262 0.1935; 0.6694 0.1588 0.4380; 0.8332 0.4088 0.4654; 0.6686 0.9902 0.6852; 0.8376 0.2091 0.6729; 0.6806 0.1733 0.9237; 0.8470 0.4021 0.9925; 0.6558 0.5055 0.2228; 0.8153 0.7784 0.1619; 0.6733 0.6701 0.4573; 0.8344 0.9110 0.4315; 0.6599 0.5256 0.6885; 0.8363 0.7577 0.6916; 0.6629 0.7108 0.9176; 0.8513 0.9220 0.9243"}}, "run_times": ["one phase's search with PET-MAD, and its r²SCAN+rVV10 relaxations in our DFT code, 2 runs (96 atoms): 236 to 328 s each on 4 vCPUs (AMD EPYC).", "one phase's r²SCAN+rVV10 relaxations in our DFT code as a clamped film, with starts and steps from PET-MAD (96 atoms): 176 s on 4 vCPUs (AMD EPYC).", "r²SCAN+rVV10 relaxations and responses to fields and strains, for 1 phase, in our DFT code (96 atoms): 577 s on 16 vCPUs (AMD EPYC).", "the phases relaxed again in r²SCAN, in our DFT code, with steps from PET-MAD (96 atoms): 82 s on 8 vCPUs (AMD EPYC).", "r²SCAN relaxations and responses to fields and strains, for 1 phase, in our DFT code (96 atoms): 350 s on 16 vCPUs (AMD EPYC).", "the phases relaxed again in PBEsol, in our DFT code, with steps from PET-MAD (96 atoms): 66 s on 8 vCPUs (AMD EPYC).", "PBEsol relaxations and responses to fields and strains, for 1 phase, in our DFT code (96 atoms): 291 s on 16 vCPUs (AMD EPYC).", "the phases relaxed again in LDA, in our DFT code, with steps from PET-MAD (96 atoms): 65 s on 8 vCPUs (AMD EPYC).", "LDA relaxations and responses to fields and strains, for 1 phase, in our DFT code (96 atoms): 226 s on 16 vCPUs (AMD EPYC).", "HSE06 single points in our DFT code, with a search for lower electronic states (96 atoms): 245 s on 16 vCPUs (Intel Xeon)."]}